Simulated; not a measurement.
{"formula": "LuHO", "space_group": "F-43m", "property": "effective masses", "method": {"name": "r²SCAN without spin–orbit coupling or phonons, as the bare bands' conductivity masses, averaged over each edge's carriers at 300 K", "program": "The DFT code and BoltzTraP2 26.3.1", "known_error": "In our tests against HSE06 with spin–orbit coupling, r²SCAN's mean masses were 8% off for the electrons of 12 semiconductors and 13% off for the holes of nine, which were mostly too light."}, "notes": ["The distance to the next band is the least at one k-point, among the states within 0.1 eV of the edge.", "r²SCAN puts lutetium's filled 4f level too high, so it may form the valence top here or mix into it, where a real crystal's doesn't.", "Coordinates of k are in the reciprocal axes of the conventional cell.", "The remaining notes are on the crystal's structure and ground state.", "The gap in r²SCAN is typically 20 to 30% too narrow, by our tests."], "values": {"electron_mass_mₑ": 0.62, "electron_density_of_states_mass_mₑ": 2.3, "effective_density_of_conduction_states_at_300_K_per_cm3": 8.8e+19, "conduction_bottom_at": "near k = (0.51, 0, 0)", "distance_to_the_next_conduction_band_eV": 2.99, "hole_mass_mₑ": 1.5, "hole_density_of_states_mass_mₑ": 7.3, "effective_density_of_valence_states_at_300_K_per_cm3": 5e+20, "valence_top_at": "near k = (0.37, 0.37, 0.37)", "distance_to_the_next_valence_band_eV": 2.07}, "structure": {"cell": {"a": 5.143}, "sites": [["Lu", "4a", 0, 0, 0], ["O", "4c", 0.25, 0.25, 0.25], ["H", "4d", 0.75, 0.75, 0.75]], "relaxed_in": "r²SCAN", "starting_structure": "a calculated one from the Alexandria database"}, "ground_state": {"method": "r²SCAN", "program": "dft", "energy_above_hull_meV_per_atom": 0, "magnetic_order": "none"}, "run_times": {"this_property": ["r²SCAN single point with band energies, 7 runs (3 atoms, 7×7×7 k-mesh): from 3 s (bands at 56 k-points) to 7 s (bands at 320 k-points) on 4 vCPUs (AMD EPYC), summing to 32 s.", "BoltzTraP2, band interpolation and Boltzmann transport (3 atoms, 2 bands, 641 irreducible k-points): 49 s on 4 vCPUs (Intel Xeon).", "Together these used 5.4 vCPU-minutes."]}}